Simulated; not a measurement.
{"material": "amorphous Si₀.₈Nb₀.₂O₂.₁ on Si", "family": "amorphous insulators on silicon, germanium and other cubic channels", "design": {"channel": "Si", "host": "Si", "guest": "Nb", "share": 0.2, "nitrogen": 0}, "what": "one cell of amorphous Si₀.₈Nb₀.₂O₂.₁", "formula": "Nb8O84Si32", "method": "Quenched from the melt with the learned potential PET-MAD, which also gave the vibrations, and relaxed with its cell in r²SCAN (our DFT code). The gap with vibrations is from one snapshot, so its difference from the gap at rest is noisy. A gap is at Γ. It passes over one filled level for every 20 anions, and up to as many empty ones that are spread over fewer than ten atoms. The optical permittivity is from r²SCAN in VASP.", "check_against_measurements": {"summary": "This method failed its check, against internal photoemission from one group on 12 channels and photoemission from seven groups on silicon. Between channels, a change in the insulator's conduction edge over the channel's valence edge was 0.68 eV off (root mean square), where 0.5 was allowed and predicting no change gives 0.70. A change of insulator was 0.69 eV off for electrons, against 0.64, and 0.87 for holes, against 0.92. Without silica, both were about twice as far off as predicting no change. Against internal photoemission, the conduction edges of insulators other than silica lay 0.5 eV too low on silicon, on average, and 0.5 eV too high on germanium. Barriers for holes were 0.7 eV too high on average, and Al₂O₃'s and HfO₂'s on silicon 0.9 to 2.3 eV too high. Nine of the alloy channels weren't compared, SiGe among them. The channel's gap, which the barrier for electrons subtracts, is unchecked, as are the density, the permittivity and the bonds.", "properties": {}}, "caveats": ["By our own rule, a cell is partly crystallised if its cations' strongest Bragg peak is over half a perfect crystal's. Glassy ones have 0.15 to 0.4 of it, and some lie between.", "The hybrid's gaps of these glasses can miss those of real films by about 2 eV either way. Silica's is 9.9 eV against a measured 8.9 (Afanas'ev and Stesmans, 2000)."], "quench_ps": 13.8, "partly_crystallised": false, "density_g_cm3": 2.703, "optical_permittivity_zz": 2.538, "gap_ev": {"r2scan": 4.125, "hse06": 5.263, "dielectric_dependent_pbe0": 7.397, "dielectric_dependent_pbe0_with_vibrations": 7.022}, "cations": {"Nb": {"anions_around": 5.625, "median_bond_angstrom": 1.93}, "Si": {"anions_around": 4.062, "median_bond_angstrom": 1.625}}, "largest_force_left_ev_angstrom": 0.039, "structure_from_learned_potential": {"lattice_angstrom": [[12.216, 0.0, 0.0], [0.0, 12.216, 0.0], [0.0, 0.0, 12.216]], "sites_fractional": [["Si", 0.7903, 0.903, 0.0677], ["O", 0.8651, 0.4972, 0.5599], ["O", 0.5019, 0.3716, 0.689], ["O", 0.3677, 0.8683, 0.0182], ["Si", 0.1634, 0.5057, 0.5057], ["Nb", 0.4235, 0.8753, 0.8707], ["O", 0.7485, 0.0194, 0.012], ["O", 0.1085, 0.4931, 0.9257], ["Si", 0.6057, 0.4318, 0.0142], ["Si", 0.9726, 0.8636, 0.2302], ["Si", 0.6196, 0.9807, 0.0364], ["O", 0.4288, 0.8971, 0.6999], ["O", 0.1382, 0.2683, 0.0162], ["O", 0.4296, 0.2336, 0.8872], ["O", 0.0447, 0.2026, 0.406], ["Si", 0.0195, 0.5742, 0.8683], ["Si", 0.7168, 0.2835, 0.5936], ["O", 0.2044, 0.3364, 0.2068], ["Si", 0.3043, 0.6277, 0.239], ["Si", 0.9641, 0.5301, 0.6378], ["O", 0.9377, 0.0143, 0.5397], ["Si", 0.0275, 0.2127, 0.9672], ["O", 0.2353, 0.167, 0.8082], ["O", 0.6055, 0.633, 0.2724], ["O", 0.0346, 0.2212, 0.8345], ["O", 0.7233, 0.3889, 0.0563], ["O", 0.024, 0.0896, 0.0204], ["O", 0.9226, 0.6168, 0.9438], ["O", 0.5919, 0.9933, 0.329], ["O", 0.4613, 0.6859, 0.5856], ["O", 0.9768, 0.7307, 0.2142], ["O", 0.6643, 0.8692, 0.1], ["O", 0.0744, 0.4694, 0.5941], ["Si", 0.2156, 0.237, 0.1202], ["O", 0.6473, 0.7544, 0.6863], ["O", 0.0911, 0.6813, 0.8307], ["O", 0.4109, 0.5637, 0.1915], ["O", 0.7055, 0.8183, 0.3578], ["O", 0.9588, 0.5097, 0.7676], ["Si", 0.9323, 0.2071, 0.311], ["Si", 0.8289, 0.0846, 0.5014], ["O", 0.7189, 0.6685, 0.8852], ["O", 0.504, 0.357, 0.0521], ["O", 0.9789, 0.5189, 0.3434], ["Si", 0.142, 0.2453, 0.7592], ["Si", 0.8148, 0.6856, 0.9762], ["O", 0.0726, 0.9278, 0.1697], ["Nb", 0.1463, 0.1442, 0.4949], ["Nb", 0.8952, 0.5982, 0.2192], ["Si", 0.0167, 0.934, 0.468], ["O", 0.7986, 0.4555, 0.2526], ["O", 0.5649, 0.8602, 0.5094], ["O", 0.2721, 0.1834, 0.4191], ["O", 0.8434, 0.8152, 0.9833], ["O", 0.8121, 0.1901, 0.5834], ["Nb", 0.3274, 0.671, 0.517], ["O", 0.2902, 0.7861, 0.8356], ["O", 0.8627, 0.9116, 0.1759], ["Si", 0.3978, 0.3103, 0.9904], ["Nb", 0.8541, 0.3504, 0.1311], ["O", 0.1638, 0.4277, 0.4014], ["O", 0.5548, 0.9484, 0.9275], ["O", 0.4448, 0.2648, 0.4964], ["O", 0.0621, 0.8403, 0.5492], ["Nb", 0.0976, 0.4384, 0.259], ["Si", 0.6494, 0.9216, 0.422], ["O", 0.3169, 0.409, 0.9487], ["Si", 0.4893, 0.2556, 0.6226], ["Si", 0.6071, 0.4296, 0.7515], ["O", 0.6105, 0.2059, 0.6082], ["O", 0.4147, 0.9303, 0.2227], ["O", 0.3407, 0.6423, 0.37], ["O", 0.5533, 0.0588, 0.122], ["O", 0.8034, 0.6264, 0.357], ["O", 0.9829, 0.6618, 0.6251], ["O", 0.4964, 0.7456, 0.1307], ["O", 0.7149, 0.3675, 0.6994], ["Si", 0.5284, 0.6225, 0.1636], ["Si", 0.0646, 0.0595, 0.1459], ["O", 0.6002, 0.5615, 0.7375], ["O", 0.9815, 0.1074, 0.2329], ["O", 0.6415, 0.6603, 0.4858], ["O", 0.4332, 0.0493, 0.4845], ["O", 0.3397, 0.2329, 0.0792], ["Si", 0.6858, 0.6872, 0.3631], ["O", 0.1403, 0.6414, 0.4771], ["Si", 0.3647, 0.1461, 0.8113], ["Nb", 0.3586, 0.9509, 0.5789], ["O", 0.7961, 0.642, 0.1025], ["Si", 0.0903, 0.7182, 0.5778], ["O", 0.1911, 0.5631, 0.2223], ["Si", 0.2183, 0.6883, 0.792], ["O", 0.3043, 0.825, 0.5017], ["O", 0.7068, 0.3659, 0.4867], ["O", 0.9953, 0.3159, 0.2335], ["O", 0.2719, 0.5677, 0.8098], ["Si", 0.392, 0.8273, 0.1406], ["O", 0.8946, 0.3211, 0.3995], ["O", 0.1842, 0.116, 0.1635], ["Si", 0.5003, 0.0315, 0.2413], ["O", 0.7289, 0.9958, 0.4972], ["O", 0.9253, 0.2869, 0.0075], ["O", 0.119, 0.2211, 0.6305], ["O", 0.977, 0.4935, 0.1383], ["Si", 0.2239, 0.4559, 0.8669], ["O", 0.9627, 0.8799, 0.3615], ["O", 0.372, 0.0227, 0.8536], ["O", 0.5148, 0.7415, 0.851], ["Nb", 0.8237, 0.4448, 0.4146], ["O", 0.584, 0.5536, 0.0649], ["O", 0.8194, 0.2361, 0.2152], ["Si", 0.404, 0.1629, 0.4205], ["O", 0.4151, 0.1672, 0.6888], ["O", 0.1903, 0.3688, 0.7731], ["O", 0.4459, 0.1418, 0.2962], ["O", 0.2397, 0.0319, 0.6067], ["Si", 0.6193, 0.681, 0.7966], ["O", 0.2026, 0.709, 0.6557], ["O", 0.6065, 0.4185, 0.8827], ["Si", 0.5833, 0.7426, 0.5718], ["O", 0.2854, 0.5231, 0.5557], ["O", 0.2942, 0.7513, 0.1913], ["O", 0.1222, 0.0037, 0.4317], ["O", 0.8473, 0.1259, 0.3805]]}, "structure_after_r2scan": {"lattice_angstrom": [[12.605, 0.038, -0.258], [0.038, 12.065, -0.153], [-0.258, -0.153, 12.067]], "sites_fractional": [["Si", 0.7841, 0.9088, 0.0744], ["O", 0.8718, 0.4975, 0.559], ["O", 0.5018, 0.3689, 0.6883], ["O", 0.3799, 0.8713, 0.0182], ["Si", 0.1632, 0.5095, 0.5009], ["Nb", 0.427, 0.8764, 0.8687], ["O", 0.7405, 0.0264, 0.0211], ["O", 0.1102, 0.5065, 0.9386], ["Si", 0.603, 0.4219, 0.0182], ["Si", 0.9677, 0.8657, 0.2333], ["Si", 0.6168, 0.9844, 0.0388], ["O", 0.43, 0.8951, 0.6965], ["O", 0.1343, 0.2621, 0.0149], ["O", 0.4235, 0.2388, 0.8885], ["O", 0.0469, 0.211, 0.4078], ["Si", 0.0253, 0.587, 0.8724], ["Si", 0.7121, 0.281, 0.5934], ["O", 0.2002, 0.3308, 0.2081], ["Si", 0.3053, 0.6231, 0.2287], ["Si", 0.9736, 0.5347, 0.6342], ["O", 0.9388, 0.0158, 0.5477], ["Si", 0.0253, 0.2053, 0.9641], ["O", 0.2391, 0.1705, 0.8033], ["O", 0.6041, 0.6229, 0.2767], ["O", 0.0368, 0.2089, 0.8304], ["O", 0.7183, 0.3754, 0.0596], ["O", 0.0215, 0.0824, 0.0181], ["O", 0.9268, 0.6323, 0.9384], ["O", 0.592, 0.0008, 0.3333], ["O", 0.4662, 0.6874, 0.5721], ["O", 0.9691, 0.7318, 0.2125], ["O", 0.6628, 0.8718, 0.1017], ["O", 0.0791, 0.4734, 0.5884], ["Si", 0.2142, 0.2305, 0.1191], ["O", 0.6439, 0.7554, 0.6893], ["O", 0.0974, 0.6919, 0.8363], ["O", 0.4113, 0.5586, 0.1876], ["O", 0.7001, 0.8169, 0.3524], ["O", 0.9725, 0.5173, 0.7656], ["Si", 0.9365, 0.2074, 0.3112], ["Si", 0.8334, 0.0847, 0.5016], ["O", 0.7203, 0.6692, 0.8845], ["O", 0.5023, 0.3521, 0.0569], ["O", 0.9893, 0.5308, 0.3357], ["Si", 0.14, 0.2446, 0.7627], ["Si", 0.817, 0.6889, 0.9759], ["O", 0.0654, 0.9222, 0.1715], ["Nb", 0.1494, 0.1503, 0.4939], ["Nb", 0.8953, 0.5964, 0.2229], ["Si", 0.0169, 0.9375, 0.4754], ["O", 0.8042, 0.4523, 0.2525], ["O", 0.5723, 0.8638, 0.5084], ["O", 0.2689, 0.1823, 0.4137], ["O", 0.837, 0.8215, 0.9888], ["O", 0.8081, 0.191, 0.5846], ["Nb", 0.329, 0.6698, 0.5131], ["O", 0.2962, 0.7877, 0.8368], ["O", 0.8586, 0.919, 0.1842], ["Si", 0.3925, 0.3105, 0.9972], ["Nb", 0.8552, 0.346, 0.1265], ["O", 0.1615, 0.4295, 0.3942], ["O", 0.5552, 0.954, 0.9242], ["O", 0.4405, 0.2623, 0.4954], ["O", 0.07, 0.8474, 0.5571], ["Nb", 0.0961, 0.4392, 0.2483], ["Si", 0.6515, 0.9226, 0.4211], ["O", 0.3108, 0.4115, 0.9622], ["Si", 0.49, 0.2507, 0.6214], ["Si", 0.6044, 0.4275, 0.7537], ["O", 0.6084, 0.2033, 0.6027], ["O", 0.419, 0.9262, 0.2281], ["O", 0.3359, 0.6402, 0.3643], ["O", 0.5476, 0.0588, 0.1243], ["O", 0.8023, 0.6256, 0.3577], ["O", 0.9906, 0.6668, 0.6181], ["O", 0.4991, 0.7411, 0.1346], ["O", 0.7091, 0.3673, 0.7009], ["Si", 0.5265, 0.6153, 0.1653], ["Si", 0.0649, 0.0547, 0.1454], ["O", 0.5968, 0.56, 0.7399], ["O", 0.9895, 0.1074, 0.2342], ["O", 0.6492, 0.6612, 0.4881], ["O", 0.4251, 0.0439, 0.4777], ["O", 0.3345, 0.2302, 0.0802], ["Si", 0.6865, 0.6846, 0.3637], ["O", 0.1427, 0.6459, 0.4733], ["Si", 0.3643, 0.1478, 0.8081], ["Nb", 0.3558, 0.9528, 0.5773], ["O", 0.799, 0.636, 0.0969], ["Si", 0.0964, 0.7219, 0.5775], ["O", 0.1943, 0.5593, 0.2094], ["Si", 0.2193, 0.691, 0.7967], ["O", 0.2979, 0.8238, 0.5023], ["O", 0.7055, 0.3624, 0.4842], ["O", 0.9943, 0.3173, 0.2344], ["O", 0.2671, 0.5678, 0.8196], ["Si", 0.3974, 0.8236, 0.1397], ["O", 0.8942, 0.3235, 0.4018], ["O", 0.1838, 0.1081, 0.1601], ["Si", 0.4989, 0.0317, 0.2429], ["O", 0.7372, 0.995, 0.4935], ["O", 0.925, 0.2798, 0.0024], ["O", 0.1187, 0.2256, 0.6304], ["O", 0.9684, 0.4877, 0.1313], ["Si", 0.2182, 0.4606, 0.8799], ["O", 0.9632, 0.8786, 0.367], ["O", 0.3721, 0.0239, 0.8505], ["O", 0.5172, 0.742, 0.8518], ["Nb", 0.816, 0.4417, 0.4171], ["O", 0.5835, 0.5467, 0.0676], ["O", 0.828, 0.2309, 0.2118], ["Si", 0.3962, 0.1604, 0.4166], ["O", 0.4196, 0.1631, 0.6879], ["O", 0.1772, 0.3716, 0.786], ["O", 0.4398, 0.1422, 0.2933], ["O", 0.2436, 0.0381, 0.6061], ["Si", 0.6187, 0.6822, 0.7981], ["O", 0.2041, 0.7072, 0.6593], ["O", 0.6026, 0.4117, 0.885], ["Si", 0.5852, 0.7446, 0.5692], ["O", 0.2843, 0.524, 0.5523], ["O", 0.3, 0.7472, 0.1795], ["O", 0.1151, 0.0082, 0.4352], ["O", 0.8583, 0.1241, 0.3815]]}, "run_times": ["r²SCAN and HSE06 on the channel's crystal in our DFT code (8 atoms): 26 s on 16 vCPUs (Intel Xeon).", "melt, quench and vibrations of the glass with PET-MAD, 6 runs (124 atoms): 2,899 to 3,081 s each on 4 vCPUs (AMD EPYC).", "r²SCAN relaxation of the glass in our DFT code, 6 runs (124 atoms): 140 to 520 s each on 16 vCPUs (AMD EPYC, Intel Xeon).", "levels of the glass in our DFT code, once with HSE06 and twice with dielectric-dependent PBE0, 6 runs (124 atoms): 265 to 949 s each on 16 vCPUs (AMD EPYC, Intel Xeon).", "melt and quench of the insulator on the channel with PET-MAD, 10 runs (228 atoms): 912 to 1,240 s each on 16 vCPUs (AMD EPYC).", "r²SCAN relaxation of the stack in our DFT code, 10 runs (228 atoms): 105 to 507 s each on 16 vCPUs (AMD EPYC, Intel Xeon)."]}